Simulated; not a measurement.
{"formula": "LaMgCuZn", "space_group": "F-43m", "property": "relaxed structure and formation energy", "method": {"name": "r²SCAN", "program": "dft", "known_error": "On alloys and other crystals with few anions or none in our tests, it missed measured formation enthalpies by 0.05 eV per atom and volumes by 1.5% on average. Its competing phases and elements may have used any of our builds. Put on one zero, their energies agreed within 0.13 meV per atom in nine of ten, but about one magnetic run in fifty ended in another state."}, "notes": ["A learned potential took the relaxation's first steps, and DFT finished it. No distortion of lower symmetry was looked for, except any that an order of spins or orbitals brings, so the crystal may be unstable against one.", "The hull is built from a list of measured and predicted phases of these elements, in the same method. Most of those were relaxed by a learned potential and then loosely by DFT, which in a few left the potential's cell as it was.", "In our tests the cohesive energies of 22 transition metals missed by 0.4 eV per atom on average, and a compound carries its elements' errors in proportion.", "The states at the Fermi level are averaged over about 0.1 eV.", "The formation energy is relative to double hcp La, hcp Mg, fcc Cu and hcp Zn.", "Our list of phases has no other structure of this formula, so none was compared."], "values": {"formation_energy_eV_per_atom": -0.229, "energy_above_hull_meV_per_atom": 31, "cohesive_energy_eV_per_atom": 2.98, "band_gap_eV": 0.0, "states_at_fermi_level_per_eV_per_atom": 0.45, "unenhanced_sommerfeld_coefficient_mJ_per_K2_per_mol_of_atoms": 1.07, "density_g_per_cm3": 5.75, "volume_Å3_per_atom": 21.1, "magnetic_order": "none", "dimensions_of_bonding": 3, "is_polar": false, "nearest_neighbours_Å": {"La–Zn": 3.02, "Mg–Cu": 3.02}, "neighbours": {"La": "4 Zn at 3.02 Å, 4 Cu at 3.02 Å and 6 Mg at 3.48 Å", "Mg": "4 Cu at 3.02 Å, 4 Zn at 3.02 Å and 6 La at 3.48 Å", "Cu": "4 Mg at 3.02 Å and 4 La at 3.02 Å", "Zn": "4 La at 3.02 Å and 4 Mg at 3.02 Å"}, "shortest_distances_of_other_pairs_Å": {"Cu–Zn": 3.48}, "lowest_mixture_of_other_formulas": [{"formula": "LaMgZn2", "space_group": "Fm-3m", "share_of_atoms": 0.5, "formation_energy_eV_per_atom": -0.341, "structure_is_from": "the Materials Project"}, {"formula": "LaMg2Cu", "space_group": "Cmcm", "share_of_atoms": 0.214, "formation_energy_eV_per_atom": -0.171, "structure_is_from": "OQMD"}, {"formula": "LaCu2", "space_group": "P6/mmm", "share_of_atoms": 0.161, "formation_energy_eV_per_atom": -0.195, "structure_is_from": "the Materials Project"}, {"formula": "LaMgCu5", "space_group": "Pnma", "share_of_atoms": 0.125, "formation_energy_eV_per_atom": -0.171, "structure_is_from": "Alexandria"}], "energy_above_that_mixture_meV_per_atom": 31}, "structure": {"cell": {"a": 6.963}, "sites": [["La", "4a", 0, 0, 0], ["Mg", "4b", 0.5, 0.5, 0.5], ["Cu", "4c", 0.25, 0.25, 0.25], ["Zn", "4d", 0.75, 0.75, 0.75]], "relaxed_in": "r²SCAN", "before_relaxation": {"source": "a calculated one from the Alexandria database", "space_group": "F-43m", "cell": {"a": 6.997}, "sites": [["La", "4a", 0, 0, 0], ["Mg", "4b", 0.5, 0.5, 0.5], ["Cu", "4c", 0.25, 0.25, 0.25], ["Zn", "4d", 0.75, 0.75, 0.75]]}}, "notes_on_the_results": {"notes": ["No lower state came from starting with parallel or opposed spins."]}, "run_times": {"relaxation_and_ground_state": ["The learned potential PET-MAD, first guess at the structure, which DFT may not use (4 atoms): 11 s on 4 vCPUs (Intel Xeon).", "r²SCAN single point, 9 runs: from 6 s (4 atoms, 7×7×7 k-mesh, light settings) to 27 s (8 atoms, 256 k-points, spin-polarised, light settings) on 4 vCPUs (AMD EPYC), summing to 1.7 min.", "r²SCAN relaxation, 2 runs (4 atoms, 4 steps): 10 s (432 k-points) and 22 s (14×14×14 k-mesh) on 4 vCPUs (AMD EPYC).", "r²SCAN single point with band energies (4 atoms, 8×8×8 k-mesh, bands at 96 k-points): 12 s on 4 vCPUs (AMD EPYC).", "Together these used 10 vCPU-minutes."]}}